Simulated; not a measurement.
{"formula": "LaVOTe2", "space_group": "C2/m", "property": "Bader charges", "method": {"name": "r²SCAN, with Bader's analysis of the density", "program": "our DFT code", "known_error": "In our tests on over 100 crystals, our DFT code's and VASP's mean charges of an element differed by 0.01 e in the median, and by about 0.3 e at most, in perchlorates, where our DFT code's match a calculation with all the electrons."}, "notes": ["Sites are numbered by element in the order of the structure's list, and are given only where an element's atoms differ by 0.05 e or more.", "A Bader charge is not an oxidation state: in a salt it's usually smaller, and in an alloy it also counts how the atoms share the space.", "Our own script averages the atoms' charges, and gives any maximum of the density on a bond between two like atoms of a non-metal or metalloid to those atoms.", "Electrons between the atoms, as in an electride, count as an atom's unless the density has a maximum there.", "The values leave out spin–orbit coupling.", "The remaining notes are on the crystal's structure and ground state.", "r²SCAN can give a metal moments that are too large, or that the real one lacks, and can choose the wrong order."], "caution": "The crystal's structure or ground state is in some doubt; see the notes after the results.", "values": {"mean_charges_e": {"La": 1.95, "V": 1.28, "O": -1.36, "Te": -0.94}, "charges_of_unlike_sites_e": {"V1": 1.13, "V2": 1.44, "Te1": -1.04, "Te2": -0.84}, "mean_basin_volumes_Å3": {"La": 20.4, "V": 11.7, "O": 13.2, "Te": 35.0}}, "structure": {"cell": {"a": 12.17, "b": 4.11, "c": 9.229, "beta": 92.24}, "sites": [["La", "4i", 0.2178, 0, 0.3317], ["V", "2a", 0, 0, 0], ["V", "2d", 0, 0.5, 0.5], ["O", "4i", 0.3374, 0, 0.5503], ["Te", "4i", 0.0563, 0, 0.7029], ["Te", "4i", 0.357, 0, 0.9461]], "relaxed_in": "r²SCAN", "starting_structure": "a calculated one, made by putting other elements into a structure from the Materials Project or the Crystallography Open Database and relaxing it with the learned potential PET-OMat"}, "ground_state": {"method": "r²SCAN", "program": "our DFT code", "energy_above_hull_meV_per_atom": 58, "magnetic_order": "ferromagnetic", "kind_of_order_is_decided_in_this_method": false}, "notes_on_the_results": {"notes": ["The remaining notes are on the crystal's structure and ground state.", "The magnetic order is undecided, since the lowest states are too close to rank with confidence."]}, "run_times": {"this_property": ["Our DFT code, r²SCAN single point with Bader charges (10 atoms, 384 k-points, spin-polarised): 53 s on 16 vCPUs (AMD EPYC)."]}}